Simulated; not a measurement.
{"formula": "Sr2CuRhO6", "space_group": "I4/m", "property": "band gap", "method": {"name": "HSE06, without phonons or spin–orbit coupling", "program": "dft", "known_error": "In our tests HSE06 and r²SCAN disagreed on which magnets are half-metals, as on Co₂MnSi and Co₂FeSi, and we have no test of one spin's gap against measurement."}, "notes": ["HSE06 exaggerates a metal's splitting of the spins, and can make a half-metal of one that really has no such gap, or no moments.", "The calculation keeps the crystal's symmetry, so it could miss a gap that needs orbitals or charges to order, or atoms to pair.", "Spin–orbit coupling, which is left out, can open a gap in a partly filled 4d or 5d shell.", "The remaining notes are on the crystal's structure and ground state.", "Without a U, r²SCAN can turn an insulating oxide or halide with moments into a metal.", "r²SCAN can give a metal moments that are too large, or that the real one lacks, and can choose the wrong order."], "caution": "The crystal's structure or ground state is in some doubt; see the notes after the results.", "values": {"band_gap_eV": 0.0, "gap_of_one_spin_eV": 3.28}, "structure": {"cell": {"a": 5.436, "c": 8.094}, "sites": [["Sr", "4d", 0, 0.5, 0.25], ["Cu", "2a", 0, 0, 0], ["Rh", "2b", 0, 0, 0.5], ["O", "4e", 0, 0, 0.2597], ["O", "8h", 0.2037, 0.2999, 0]], "relaxed_in": "r²SCAN", "starting_structure": "a calculated one from the Open Quantum Materials Database"}, "ground_state": {"method": "r²SCAN", "program": "dft", "energy_above_hull_meV_per_atom": 25, "band_gap_eV": 0.0, "magnetic_order": "ferromagnetic"}, "notes_on_the_results": {"notes": ["It is a half-metal in HSE06: the majority spin has a gap of 3.28 eV, with the Fermi level about 0.9 eV above the gap's lower edge.", "In r²SCAN it is a half-metal too.", "The remaining notes are on the crystal's structure and ground state.", "The crystal's relaxation began in space group P-1 with 10 atoms in the primitive cell, and ended within 0.03 Å of the higher symmetry of space group I4/m.", "The Cu and Rh ions lie on a symmetry axis and, by a rough count from the net moment, may have their d level partly filled. Uniform strains that split it led to no clearly lower state, but no run started from a Jahn–Teller distortion that alternates from ion to ion. So r²SCAN could have missed a gap that needs such a distortion, or an order of the orbitals or charges.", "The ground state leaves out spin–orbit coupling, which is strong on Rh, and can change or remove the moments, and with them the order and any gap."]}, "run_times": {"this_property": ["HSE06 single point with band energies, 2 runs (10 atoms, 5×5×5 k-mesh, bands at 12 k-points, spin-polarised): 47 to 53 s each on 16 vCPUs (AMD EPYC).", "PBEsol+U single point, 6 runs (10 atoms, 3×3×3 k-mesh, spin-polarised): 5 to 8 s each on 4 vCPUs (AMD EPYC), summing to 39 s.", "PBEsol+U search for the lowest filling of the orbitals (10 atoms, 3×3×3 k-mesh, spin-polarised, light settings): 39 s on 4 vCPUs (AMD EPYC).", "Together these used 32 vCPU-minutes."]}}